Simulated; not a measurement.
{"property": "migration barrier of a dopant or an impurity", "host": "SiO2", "host_structure": "α-quartz", "guest": "V", "defect": "interstitial V", "charge": 2, "unpaired_electrons": 3, "choice_of_charge": "A rough first look in r²SCAN tried the charges +5, +4, +3 and +2, and set aside +5 and +4, for which it had no lowest form that held its carriers. This one was taken as the lowest of the rest over part of the gap. It needn't be the stable one at a given Fermi level.", "definition": "The highest point of the lowest path that was found on which the guest can travel without end in at least one direction, counted from the defect's lowest form (a form is a relaxed local minimum), at a fixed charge and spin. As for diffusion in equilibrium, the path needn't pass through that form, though a guest that starts there has to get out of it first. The guest may take a host atom's site while that atom stays beside it (within 3.3 Å for the lowest form, unless the path has a lower one, and about 4.7 Å on the way, or 0.3 Å more in the larger cell). It leaves out the energy to form the defect, and any trapping at others.", "method": "Plane-wave PAW DFT in our DFT code, on the host's r²SCAN lattice, with the supercell fixed and all atoms free. Forms were relaxed from many starts and joined by climbing-image elastic bands, in r²SCAN at 420 eV, in 72 sites with one mean-value k-point. The search then went on from its low forms and hops in 243 sites with the Γ point. In all it took 97 relaxations and 54 bands in r²SCAN. r²SCAN's barrier is from single points on the deciding structures, at 520 eV with one mean-value k-point. HSE06's adds to each of those the change from r²SCAN to HSE06 in the 72-site cell, where both relaxed the forms and the bands. HSE06 had no search of its own. The number of unpaired electrons was held, and a path on which it changes could be lower. A charged cell has a uniform background, and no correction, which would nearly cancel in a barrier. There is no zero-point, thermal, spin–orbit or added dispersion term.", "known_errors": "Against measured barriers of interstitials, r²SCAN missed 13 in covalent semiconductors, mostly silicon, by 0.11 eV on average (at worst 0.75 too low); 5 of H, Li and He in TiO₂, SnO₂ and In₂O₃ by 0.42 eV on average (at worst 1.15 too low); and 10 loosely measured ones, most in nitrides, by 0.43 eV on average (at worst 1.15 too low). HSE06 did about as well. None was of a halogen or in HfO₂, ZrO₂ or Al₂O₃, and a measured barrier can include trapping or be along a harder direction. The search can miss a lower form or path. A second one, with other random starts and twice the effort, moved 3 of 97 barriers by over 0.1 eV. VASP, on the same structures, came within 0.02 eV of 18 r²SCAN barriers of closed-shell defects in hosts with a gap, on average, and 0.11 at worst.", "migration_barrier_eV": {"r2SCAN": 0.46, "HSE06": 0.41}, "r2SCAN_barrier_is_for_travel": "along [0 0 1]", "directions": {"about": "These are r²SCAN's as relaxed, and those by extent count from form A. Directions and planes are in the conventional cell, and stand for their equivalents, which together may span more dimensions than one path does. All but the lowest had a lighter search, and so are upper bounds.", "r2SCAN_barriers_by_extent_of_travel_eV": {"along [0 0 1]": 0.46, "in all three dimensions": 1.52}}, "path": {"about": "Structures and energies here are r²SCAN's as relaxed, before the final single points, and energies count from form A. A letter stands for all of a form's copies by symmetry, and a hop may be taken either way. Up to five of the lowest forms are listed, with those on the path. Other atoms than those named may lie well off their sites.", "forms": {"A": {"r2SCAN_energy_eV": 0.0, "is": "V between the sites. Nearest to the guest are 6 O at 2.07 to 2.27 Å."}, "B": {"r2SCAN_energy_eV": 0.27, "is": "V between the sites. Nearest to the guest are 6 O at 2.16 to 2.19 Å and 2 Si at 2.65 Å."}, "C": {"r2SCAN_energy_eV": 0.91, "is": "V between the sites. Nearest to the guest are 6 O at 2.08 to 2.31 Å and 1 Si at 2.48 Å."}, "D": {"r2SCAN_energy_eV": 1.15, "is": "V between the sites. Nearest to the guest are 6 O at 2.17 to 2.19 Å and 2 Si at 2.67 Å."}}, "hops": [{"hop": 1, "between": ["A", "A"], "largest_moves": "V by 1.8 Å", "r2SCAN_energies_along_it_eV": [0.0, 0.17, 0.46, 0.28, 0.08, 0.0], "is_the_highest": true, "its_moments_or_occupations_change_on_the_way": true}], "a_sequence_of_hops_that_repeats": [1], "at_the_highest_saddle": "Nearest to the guest are 4 O at 2.03 to 2.08 Å."}, "r2SCAN_as_relaxed_by_sites_in_the_supercell_eV": {"72": 0.43, "243": 0.46, "72, for the larger cell's form and saddle": 0.43}, "structures": {"about": "The cells are the host's r²SCAN ones. The atoms are those within 4.5 Å of the guest, in Å from it, as r²SCAN relaxed them. The saddle needn't lie beside the lowest form.", "space_group": "P3_221 (154)", "conventional_cell_ang": [[4.921, 0.0, 0.0], [-2.46, 4.262, 0.0], [0.0, 0.0, 5.416]], "supercell_ang": [[-7.381, 12.785, 0.0], [-7.381, -12.785, 0.0], [0.0, 8.523, 16.249]], "lowest_form": ["V 0.00 0.00 0.00", "O 0.21 2.04 0.29", "O 0.21 -2.04 -0.29", "O -1.55 0.69 1.48", "O -1.55 -0.69 -1.48", "O 1.23 0.90 -1.67", "O 1.24 -0.90 1.67", "Si -1.28 2.25 0.99", "Si -1.27 -2.26 -1.00", "Si 1.33 2.37 -0.89", "Si 1.33 -2.37 0.89", "Si 2.23 -0.06 -2.63", "Si 2.23 0.06 2.63", "O -2.27 2.66 -0.18", "O -2.27 -2.66 0.17", "O 3.24 -0.68 -1.55", "O 3.24 0.68 1.55", "Si -2.56 0.03 2.66", "Si -2.56 -0.04 -2.66", "O 1.27 1.18 3.27", "O 1.27 -1.19 -3.27", "O 2.77 2.56 -0.24", "O 2.77 -2.56 0.24", "O -3.44 1.08 -1.93", "O -3.44 -1.08 1.93", "O 0.88 3.61 -1.75", "O 0.88 -3.61 1.75", "O -1.19 3.25 2.22", "O -1.19 -3.25 -2.22", "O -1.63 -0.59 3.80", "O -1.63 0.59 -3.80", "Si 3.79 2.07 0.93", "Si 3.79 -2.07 -0.93", "Si -3.69 2.28 -0.87", "Si -3.69 -2.28 0.87"], "highest_saddle": ["V 0.00 0.00 0.00", "O -0.09 1.93 -0.64", "O 0.02 -1.82 -0.95", "O 1.21 -1.23 1.13", "O -1.82 0.74 0.67", "Si -1.57 2.27 0.04", "Si 1.16 -2.52 0.06", "O 1.10 1.01 2.44", "Si 2.17 -0.07 1.90", "O -1.85 -0.64 -2.34", "O 2.97 0.57 0.66", "Si -1.43 -2.09 -1.78", "Si 1.06 2.36 -1.80", "O 1.08 1.09 -2.80", "Si -2.82 0.02 1.83", "O -1.81 -0.63 2.90", "O -2.43 -2.60 -0.64", "O 2.44 2.52 -1.03", "O 2.54 -2.69 -0.67", "O 2.91 -0.66 -2.32", "O -1.45 3.29 1.23", "O -2.56 2.64 -1.13", "O 0.60 -3.83 0.75", "O -3.70 -1.07 1.08", "Si 3.52 1.99 0.06", "Si 2.03 -0.02 -3.53", "O -1.30 -3.13 2.44", "Si 1.05 2.18 3.62", "Si -1.36 -2.02 3.62", "O 3.06 -0.69 3.05", "O 1.10 -1.15 -4.18", "Si 3.55 -2.05 -1.81", "O -1.25 -3.14 -2.96", "O 0.57 3.71 -2.47"]}, "warnings_in_any_run_including_those_set_aside": {"cutoff_below_recommended": "The cutoff of 420 eV is below the recommended 500 eV.", "changed_orbitals": "An atom's p, d or f electrons moved to other orbitals or atoms between two SCF runs.", "changed_spin": "The magnetic moment of an atom or the cell changed by 0.9 Bohr magnetons between two SCF runs.", "neb_electronic_states": "The barrier may be based on energies from two different electronic states.", "neb_end_point": "The last end point is at least 0.240 eV higher than another geometry on the same side of the energy maximum, so the barrier from this end point is underestimated."}, "run_times": ["a first look at one charge, with several r²SCAN relaxations side by side, in our DFT code (73 atoms): 418 s on 16 vCPUs (AMD EPYC).", "a stretch of the search, which is many r²SCAN relaxations and elastic bands, in our DFT code, 3 runs (73 to 244 atoms): 2,962 to 6,912 s each on 16 vCPUs (AMD EPYC).", "r²SCAN single point, in our DFT code, 4 runs (73 atoms): 14 to 36 s each on 16 vCPUs (AMD EPYC).", "r²SCAN single point, at the higher cutoff and on the finer mesh, in our DFT code, 2 runs (244 atoms): 80 to 116 s each on 16 vCPUs (AMD EPYC).", "relaxations in r²SCAN and then in HSE06, in our DFT code (73 atoms): 126 s on 16 vCPUs (AMD EPYC).", "elastic bands in r²SCAN and then in HSE06, with their ends' relaxations, in our DFT code (73 atoms): 592 s on 16 vCPUs (AMD EPYC).", "HSE06 single point, in our DFT code (73 atoms): 76 s on 16 vCPUs (AMD EPYC)."]}